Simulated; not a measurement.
{"formula": "Mg14ZnSb", "space_group": "Amm2", "property": "Mössbauer parameters", "of": {"nucleus": "121Sb"}, "method": {"name": "r²SCAN", "program": "dft", "known_error": "In our tests its isomer shifts missed 16 measured ones by 0.5 mm/s on average, and its quadrupole couplings missed 83 measured ones of various elements, three of them Sb's, by 10% in the median."}, "notes": ["The parameters are for atoms at rest. Velocities are for the γ ray of 37.13 keV. The coupling is eQVzz, for the ground level's tabulated quadrupole moment Q of −543 mb (Stone, IAEA, INDC(NDS)-0833, 2021).", "The isomer shift is against InSb, from the density at the nucleus by a straight line that is fitted to the measured shifts of 16 sites. In our tests that line put InSb itself at +0.47 mm/s, and not at zero. How well it ranks similar crystals hasn't been tested.", "Spin–orbit coupling is left out, which can move the gradients at and beside Sb. In our tests it moved some heavy elements' by next to nothing, and Bi's in Bi₂Se₃ by over half."], "caution": "The crystal's structure or ground state is in some doubt; see the notes after the results.", "structure": {"cell": {"a": 10.167, "b": 6.425, "c": 10.82}, "sites": [["Mg", "2a", 0, 0, 0], ["Mg", "2a", 0, 0, 0.4994], ["Mg", "4c", 0.2477, 0, 0.6716], ["Mg", "4c", 0.2535, 0, 0.17], ["Mg", "4d", 0, 0.2496, 0.2521], ["Mg", "4e", 0.5, 0.25, 0.7478], ["Mg", "8f", 0.2588, 0.2439, 0.9218], ["Zn", "2b", 0.5, 0, 0.0064], ["Sb", "2b", 0.5, 0, 0.5023]], "relaxed_in": "r²SCAN", "starting_structure": "a calculated one from the Alexandria database"}, "values": {"sites": {"Sb": {"isomer_shift_mm_per_s": -1.07, "quadrupole_coupling_mm_per_s": -1.39, "Vzz_1e21_V_per_m2": 3.16, "asymmetry": 0.49, "Vzz_axis": "along a"}}}, "ground_state": {"method": "r²SCAN", "program": "dft", "energy_above_hull_meV_per_atom": 75, "magnetic_order": "none"}, "notes_on_the_results": {"notes": ["By Löwdin's projections, Sb's valence shell holds 1.92 s and 4.70 p electrons, of which the p orbital along the axis of Vzz holds 1.55 electrons, and the two across it 1.57 each on average. These counts move charge from anions to cations, so they compare only between sites with like neighbours, and to about 0.03 electron. In our tests an imbalance of under 0.2 electron followed the gradient poorly. In a few test crystals an s electron was worth about −19 mm/s of shift, and a p electron +1.", "The remaining notes are on the crystal's structure and ground state.", "Another structure of this formula, one from the Materials Project in space group P-6m2, lies 8 meV per atom below the crystal."]}, "run_times": {"this_property": ["r²SCAN single point with electric field gradients, 2 runs (16 atoms): 23 s (256 k-points) and 35 s (600 k-points) on 16 vCPUs (Intel Xeon).", "r²SCAN single point (16 atoms, 640 k-points): 59 s on 16 vCPUs (Intel Xeon).", "Together these used 31 vCPU-minutes."]}}